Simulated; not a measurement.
{"formula": "Ca2Pd4Sb3As", "space_group": "P-4m2", "property": "plasma frequency and Fermi velocity", "method": {"name": "r²SCAN", "program": "The DFT code and BoltzTraP2 26.3.1", "known_error": "In our tests on 28 metals, its plasma frequencies missed the measured ones by 13% in the median and were mostly too high, most of all in the magnets Fe and FeSn, at 1.7 and 2.6 times the measured."}, "notes": ["BoltzTraP2 interpolated the bands from 616 irreducible k-points. The sums over the Fermi surface are at 300 K, without spin–orbit coupling. The plasma frequency is Drude's, unscreened. All electrons are taken to have one mean free path λ, which isn't calculated. Correlations that make electrons heavier are left out."], "structure": {"cell": {"a": 4.522, "c": 10.663}, "sites": [["Ca", "2g", 0, 0.5, 0.2481], ["Pd", "1a", 0, 0, 0], ["Pd", "1b", 0.5, 0.5, 0], ["Pd", "2g", 0, 0.5, 0.6243], ["Sb", "1c", 0.5, 0.5, 0.5], ["Sb", "2g", 0, 0.5, 0.8664], ["As", "1d", 0, 0, 0.5]], "relaxed_in": "r²SCAN", "starting_structure": "a calculated one from the Alexandria database"}, "values": {"plasma_frequency_eV": 4.17, "rms_fermi_velocity_1e5_m_per_s": 6.19, "resistivity_times_mean_free_path_1e-16_ohm_m2": 18.8, "lowest_plasma_frequency_eV": 3.5, "highest_plasma_frequency_eV": 4.47, "resistivity_times_mean_free_path_along_best_axis_1e-16_ohm_m2": 16.1, "resistivity_times_mean_free_path_along_worst_axis_1e-16_ohm_m2": 28.1}, "ground_state": {"method": "r²SCAN", "program": "dft", "energy_above_hull_meV_per_atom": 42, "magnetic_order": "none"}, "notes_on_the_results": {"notes": ["The plasma frequency is 4.47 eV in the ab plane and 3.50 along c, with a root mean square of 4.17. On their own k-mesh, these sums have 0.38 states per eV and atom at the Fermi level.", "The resistivity times λ is 16.1 × 10⁻¹⁶ Ω m² in the ab plane and 28.1 along c, with a harmonic mean of 18.8."]}, "run_times": {"this_property": ["r²SCAN single point with band energies (10 atoms, 196 k-points, bands at 42 k-points): 31 s on 4 vCPUs (AMD EPYC).", "r²SCAN single point with band energies, 6 runs (10 atoms, 196 k-points): from 15 s (bands at 105 k-points) to 34 s (bands at 320 k-points) on 16 vCPUs (AMD EPYC), summing to 2.4 min.", "BoltzTraP2, band interpolation and Boltzmann transport, 4 runs (10 atoms, 5 bands): from 4 s (42 irreducible k-points) to 8 s (616 irreducible k-points) on 4 vCPUs (Intel Xeon), summing to 25 s.", "Together these used 42 vCPU-minutes."]}}